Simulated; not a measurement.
{"film": "amorphous In–Zn oxide (In:Zn = 1:2)", "defect": "none", "method": "Plane-wave PAW DFT in VASP 6.6.1, with the potentials In_d, Ga_d_GW, Zn, O and H, at 450 eV, in a periodic amorphous cell of about 72 metal atoms, made self-consistent at the one k-point (¼, ¼, ¼). Each run begins with a rough one in PBEsol, which in a charged cell gives a BRMIX warning, as it starts from neutral atoms. Every run is a single point at a structure that r²SCAN relaxed in our DFT code, in a cell that a learned potential had quenched. The O K edge is the absorption of X-rays by one O's 1s electron, in the dipole approximation, as the mean of three polarisations. The cell is made self-consistent, without spin, with a whole 1s electron or half of one taken from that O and from the cell, in the meta-GGA r²SCAN or LAK. With that density held, the empty levels are found at four special k-points. A line's energy is its level, plus the cost in total energy of the whole hole in the same functional, plus one constant for each method, which puts crystalline ZnO's highest peak at 537.6 eV, the median of seven published spectra, which span 1.1 eV. Lines are Gaussians, 1 eV wide at half height, and there are no vibrations or excitations of a second electron. Everything is for 528 to 548 eV. The edge is where the cross-section first reaches 0.25 Mb, the mean energy is weighted by it, and a peak is a maximum that stands out by 3% of the highest. An initial-state shift is the depth of r²SCAN's 1s level with no hole, less the mean in the perfect cell. The O were drawn at random. In, Ga and Zn count as bonded to O within 2.65, 2.35 and 2.5 Å, and to H within 2.45, 2.2 and 2.25, and H to O within 1.3.", "film's_making": "The film is modelled by 7 cubic, periodic and stoichiometric cells of 156 atoms, with no surface and no hydrogen of their own. A learned potential cooled each from a melt, at 10 K/ps from 1,900 to 700 K, at no pressure. 1 more of this film's cells was dropped for beginning to crystallise. r²SCAN relaxed the cells to zero pressure, though a cube keeps a shear stress of about 1 GPa, and aged them: it put a vacancy (neutral, and +2) or a proton at each O, or a hydride beside each metal atom, relaxed, undid that and relaxed again, and kept any form that was over 0.04 eV lower with no O–O or metal–metal bond. A wider search can still find lower ones. A sputtered or ALD film isn't made so, and its structure may differ.", "known_errors": "At three sites in r²SCAN with a whole hole, a 3×3×3 mesh in place of the four k-points changed the cross-section by 1% on average, and moved the edge and peaks by at most 0.1 eV, though a faint peak can come or go. No larger cell was tried, and no second code has repeated a spectrum.", "lab_check": "Six measured peaks of crystalline β-Ga₂O₃, In₂O₃ and Mg(OH)₂ were compared with our nearest ones. On the scale that we had fixed beforehand, from the highest peaks of ZnO and MgO, r²SCAN's with a whole hole were 1.0 eV off on average, or 30% of the peaks' spacing, which misses our bar of 15%. That matched different peaks of MgO, so after seeing the spectra we set the scale here on ZnO alone. On it the miss is 0.5 eV (15%) with a whole hole in either functional, which is no fresh test. Half a hole does as well on the oxides, but gives no separate first peak in the hydroxide. The heights weren't checked, and we found no measured spectrum of a film like these or of a defect.", "series": "O K edges: perfect cells of amorphous In–Zn oxide (In:Zn = 1:2)", "cell": {"name": "cell 2", "atoms": "In24 Zn48 O84", "side_Å": 12.53, "film's_density_g/cm³": 6.17}, "atoms": [{"O": "atom 149", "neighbours_(and_how_many_O_each_metal_has)": "In at 2.06 Å (5 O), In at 2.08 Å (4 O), In at 2.09 Å (5 O)", "initial-state_shift_in_r²SCAN_eV": 0.17, "cross-section_in_Mb_at_every_0.5_eV_from_528_eV": {"r²SCAN, whole hole": "0.00 0.00 0.00 0.00 0.00 0.02 0.07 0.22 0.56 0.89 1.02 0.99 0.83 0.67 0.59 0.60 0.63 0.73 0.83 0.79 0.70 0.64 0.55 0.46 0.44 0.39 0.34 0.34 0.34 0.33 0.34 0.35 0.35 0.35 0.35 0.33 0.31 0.33 0.37 0.39 0.37"}, "peaks_in_eV_(and_Mb)": {"r²SCAN, whole hole": "533.2 (1.03), 537.1 (0.83)", "r²SCAN, half a hole": "533.4 (1.05), 537.0 (1.03)", "LAK, whole hole": "533.2 (1.01), 537.1 (0.82), 544.7 (0.35)"}, "edge_eV": {"r²SCAN, whole hole": 531.56, "r²SCAN, half a hole": 531.37, "LAK, whole hole": 531.54}, "mean_energy_eV": {"r²SCAN, whole hole": 538.19, "r²SCAN, half a hole": 538.28, "LAK, whole hole": 538.16}}, {"O": "atom 93", "neighbours_(and_how_many_O_each_metal_has)": "Zn at 1.91 Å (4 O), Zn at 1.94 Å (4 O), Zn at 1.97 Å (4 O), Zn at 2.01 Å (4 O)", "initial-state_shift_in_r²SCAN_eV": 0.12, "cross-section_in_Mb_at_every_0.5_eV_from_528_eV": {"r²SCAN, whole hole": "0.00 0.00 0.00 0.00 0.00 0.01 0.02 0.05 0.12 0.23 0.36 0.52 0.79 1.11 1.38 1.42 1.09 0.86 0.85 0.84 0.77 0.69 0.60 0.48 0.41 0.37 0.36 0.35 0.34 0.33 0.32 0.36 0.42 0.49 0.49 0.47 0.48 0.47 0.45 0.44 0.39"}, "peaks_in_eV_(and_Mb)": {"r²SCAN, whole hole": "535.3 (1.46), 544.7 (0.50)", "r²SCAN, half a hole": "535.3 (1.38), 537.1 (1.15), 544.4 (0.57)", "LAK, whole hole": "535.2 (1.38), 544.8 (0.49)"}, "edge_eV": {"r²SCAN, whole hole": 532.58, "r²SCAN, half a hole": 532.62, "LAK, whole hole": 532.45}, "mean_energy_eV": {"r²SCAN, whole hole": 538.89, "r²SCAN, half a hole": 539.13, "LAK, whole hole": 538.81}}, {"O": "atom 120", "neighbours_(and_how_many_O_each_metal_has)": "Zn at 2.04 Å (4 O), In at 2.11 Å (5 O), In at 2.19 Å (5 O), In at 2.33 Å (6 O)", "initial-state_shift_in_r²SCAN_eV": 0.11, "cross-section_in_Mb_at_every_0.5_eV_from_528_eV": {"r²SCAN, whole hole": "0.00 0.00 0.00 0.00 0.00 0.02 0.08 0.21 0.44 0.75 0.98 1.00 0.90 0.81 0.73 0.64 0.63 0.68 0.71 0.74 0.73 0.70 0.68 0.66 0.62 0.56 0.46 0.37 0.32 0.29 0.27 0.28 0.29 0.30 0.30 0.31 0.32 0.32 0.33 0.35 0.40"}, "peaks_in_eV_(and_Mb)": {"r²SCAN, whole hole": "533.3 (1.01), 537.6 (0.74)", "r²SCAN, half a hole": "533.7 (1.01), 537.7 (0.89)", "LAK, whole hole": "533.3 (0.99), 537.6 (0.72)"}, "edge_eV": {"r²SCAN, whole hole": 531.6, "r²SCAN, half a hole": 531.38, "LAK, whole hole": 531.57}, "mean_energy_eV": {"r²SCAN, whole hole": 538.15, "r²SCAN, half a hole": 538.26, "LAK, whole hole": 538.13}}, {"O": "atom 119", "neighbours_(and_how_many_O_each_metal_has)": "Zn at 1.96 Å (4 O), Zn at 1.99 Å (4 O), In at 2.20 Å (5 O), In at 2.26 Å (6 O)", "initial-state_shift_in_r²SCAN_eV": 0.25, "cross-section_in_Mb_at_every_0.5_eV_from_528_eV": {"r²SCAN, whole hole": "0.00 0.00 0.00 0.00 0.00 0.02 0.08 0.19 0.36 0.60 0.87 0.95 0.89 0.85 0.85 0.84 0.82 0.80 0.76 0.71 0.65 0.59 0.55 0.51 0.50 0.54 0.54 0.46 0.39 0.35 0.35 0.39 0.39 0.36 0.34 0.31 0.31 0.32 0.30 0.29 0.31"}, "peaks_in_eV_(and_Mb)": {"r²SCAN, whole hole": "533.4 (0.96), 540.7 (0.55), 543.7 (0.40)", "r²SCAN, half a hole": "533.5 (0.94), 535.4 (0.97), 540.5 (0.68), 543.4 (0.49)", "LAK, whole hole": "533.4 (0.94), 540.8 (0.54), 543.7 (0.40)"}, "edge_eV": {"r²SCAN, whole hole": 531.68, "r²SCAN, half a hole": 531.55, "LAK, whole hole": 531.64}, "mean_energy_eV": {"r²SCAN, whole hole": 538.26, "r²SCAN, half a hole": 538.39, "LAK, whole hole": 538.23}}, {"O": "atom 101", "neighbours_(and_how_many_O_each_metal_has)": "Zn at 1.94 Å (4 O), Zn at 1.97 Å (4 O), Zn at 2.07 Å (4 O), In at 2.14 Å (6 O)", "initial-state_shift_in_r²SCAN_eV": 0.44, "cross-section_in_Mb_at_every_0.5_eV_from_528_eV": {"r²SCAN, whole hole": "0.00 0.00 0.00 0.00 0.00 0.01 0.03 0.08 0.17 0.31 0.58 0.98 1.24 1.16 1.04 1.08 0.91 0.75 0.80 0.90 0.80 0.62 0.50 0.44 0.39 0.35 0.34 0.33 0.33 0.34 0.36 0.36 0.35 0.33 0.34 0.37 0.43 0.44 0.40 0.38 0.35"}, "peaks_in_eV_(and_Mb)": {"r²SCAN, whole hole": "534.1 (1.25), 535.4 (1.08), 537.5 (0.90), 546.3 (0.45)", "r²SCAN, half a hole": "534.3 (1.19), 535.5 (1.21), 537.3 (1.09), 546.0 (0.49)", "LAK, whole hole": "534.0 (1.24), 537.5 (0.86), 546.3 (0.44)"}, "edge_eV": {"r²SCAN, whole hole": 532.3, "r²SCAN, half a hole": 532.26, "LAK, whole hole": 532.27}, "mean_energy_eV": {"r²SCAN, whole hole": 538.43, "r²SCAN, half a hole": 538.6, "LAK, whole hole": 538.38}}, {"O": "atom 108", "neighbours_(and_how_many_O_each_metal_has)": "In at 2.11 Å (5 O), In at 2.14 Å (6 O), In at 2.14 Å (6 O), In at 2.27 Å (5 O)", "initial-state_shift_in_r²SCAN_eV": 0.14, "cross-section_in_Mb_at_every_0.5_eV_from_528_eV": {"r²SCAN, whole hole": "0.00 0.00 0.00 0.00 0.00 0.01 0.04 0.14 0.32 0.63 1.01 1.18 1.08 0.91 0.76 0.67 0.56 0.43 0.37 0.43 0.54 0.60 0.61 0.66 0.72 0.72 0.74 0.69 0.52 0.35 0.28 0.29 0.31 0.32 0.35 0.38 0.39 0.40 0.41 0.42 0.40"}, "peaks_in_eV_(and_Mb)": {"r²SCAN, whole hole": "533.5 (1.18), 541.0 (0.74)", "r²SCAN, half a hole": "533.8 (1.19), 541.1 (0.98), 547.0 (0.49)", "LAK, whole hole": "533.5 (1.17), 541.0 (0.71)"}, "edge_eV": {"r²SCAN, whole hole": 531.84, "r²SCAN, half a hole": 531.69, "LAK, whole hole": 531.81}, "mean_energy_eV": {"r²SCAN, whole hole": 538.61, "r²SCAN, half a hole": 538.71, "LAK, whole hole": 538.59}}, {"O": "atom 89", "neighbours_(and_how_many_O_each_metal_has)": "Zn at 1.91 Å (4 O), Zn at 1.98 Å (5 O), In at 2.07 Å (6 O), Zn at 2.12 Å (5 O)", "initial-state_shift_in_r²SCAN_eV": -0.32, "cross-section_in_Mb_at_every_0.5_eV_from_528_eV": {"r²SCAN, whole hole": "0.00 0.00 0.00 0.00 0.01 0.02 0.06 0.12 0.22 0.38 0.59 0.75 0.77 0.74 0.74 0.70 0.74 0.86 0.99 1.00 0.91 0.78 0.75 0.76 0.68 0.55 0.50 0.50 0.52 0.50 0.45 0.38 0.32 0.29 0.28 0.29 0.29 0.28 0.29 0.33 0.34"}, "peaks_in_eV_(and_Mb)": {"r²SCAN, whole hole": "533.8 (0.78), 537.3 (1.01)", "r²SCAN, half a hole": "533.9 (0.74), 537.5 (1.13), 539.1 (1.01)", "LAK, whole hole": "533.7 (0.74), 537.2 (0.97), 539.3 (0.75)"}, "edge_eV": {"r²SCAN, whole hole": 532.12, "r²SCAN, half a hole": 531.94, "LAK, whole hole": 532.06}, "mean_energy_eV": {"r²SCAN, whole hole": 538.66, "r²SCAN, half a hole": 538.93, "LAK, whole hole": 538.62}}, {"O": "atom 109", "neighbours_(and_how_many_O_each_metal_has)": "In at 2.09 Å (5 O), In at 2.13 Å (6 O), In at 2.27 Å (6 O), Zn at 2.30 Å (5 O)", "initial-state_shift_in_r²SCAN_eV": 0.12, "cross-section_in_Mb_at_every_0.5_eV_from_528_eV": {"r²SCAN, whole hole": "0.00 0.00 0.00 0.00 0.01 0.04 0.10 0.24 0.49 0.88 1.15 1.05 0.89 0.82 0.77 0.70 0.59 0.57 0.64 0.67 0.63 0.53 0.48 0.55 0.61 0.52 0.45 0.43 0.38 0.34 0.35 0.35 0.30 0.29 0.30 0.33 0.35 0.35 0.36 0.36 0.37"}, "peaks_in_eV_(and_Mb)": {"r²SCAN, whole hole": "533.1 (1.16), 537.5 (0.67), 539.9 (0.61)", "r²SCAN, half a hole": "533.7 (1.11), 537.3 (0.84), 539.6 (0.78)", "LAK, whole hole": "533.0 (1.12), 537.4 (0.64), 539.9 (0.59)"}, "edge_eV": {"r²SCAN, whole hole": 531.54, "r²SCAN, half a hole": 531.37, "LAK, whole hole": 531.51}, "mean_energy_eV": {"r²SCAN, whole hole": 538.11, "r²SCAN, half a hole": 538.17, "LAK, whole hole": 538.12}}], "mean_spectrum_of_those_atoms": {"cross-section_in_Mb_at_every_0.5_eV_from_528_eV": {"r²SCAN, whole hole": "0.00 0.00 0.00 0.00 0.00 0.02 0.06 0.15 0.33 0.59 0.82 0.93 0.92 0.88 0.86 0.83 0.75 0.71 0.74 0.76 0.72 0.64 0.59 0.57 0.55 0.50 0.46 0.43 0.39 0.35 0.34 0.34 0.34 0.34 0.34 0.35 0.36 0.36 0.36 0.37 0.37", "r²SCAN, half a hole": "0.00 0.00 0.00 0.00 0.02 0.05 0.11 0.21 0.37 0.59 0.78 0.90 0.95 0.94 0.94 0.93 0.86 0.86 0.92 0.94 0.88 0.81 0.77 0.74 0.68 0.63 0.61 0.56 0.48 0.44 0.43 0.41 0.41 0.40 0.40 0.41 0.41 0.41 0.41 0.41 0.41", "LAK, whole hole": "0.00 0.00 0.00 0.00 0.00 0.02 0.07 0.17 0.35 0.60 0.82 0.92 0.92 0.87 0.84 0.80 0.71 0.68 0.72 0.73 0.68 0.61 0.57 0.54 0.52 0.48 0.45 0.42 0.39 0.35 0.33 0.34 0.34 0.34 0.34 0.35 0.36 0.35 0.36 0.36 0.36"}, "peaks_in_eV_(and_Mb)": {"r²SCAN, whole hole": "533.7 (0.93), 537.4 (0.76)", "r²SCAN, half a hole": "534.0 (0.95), 537.3 (0.94)", "LAK, whole hole": "533.7 (0.93), 537.3 (0.73)"}, "edge_eV": {"r²SCAN, whole hole": 531.79, "r²SCAN, half a hole": 531.64, "LAK, whole hole": 531.76}, "mean_energy_eV": {"r²SCAN, whole hole": 538.42, "r²SCAN, half a hole": 538.56, "LAK, whole hole": 538.38}}, "run_times": ["r²SCAN ground state, with core levels and field gradients, in VASP (156 atoms): 508 s on 16 vCPUs (AMD EPYC).", "r²SCAN single point with a core hole, and its absorption at that density, in VASP, 8 runs (156 atoms): 1,224 to 2,739 s each on 16 vCPUs (AMD EPYC, Intel Xeon).", "r²SCAN single point with half a core hole, and its absorption at that density, in VASP, 8 runs (156 atoms): 1,326 to 2,420 s each on 16 vCPUs (AMD EPYC, Intel Xeon).", "LAK single point with a core hole, and its absorption at that density, in VASP, 8 runs (156 atoms): 1,439 to 3,488 s each on 16 vCPUs (AMD EPYC, Intel Xeon).", "LAK ground state, with core levels and field gradients, in VASP (156 atoms): 753 s on 16 vCPUs (Intel Xeon)."]}